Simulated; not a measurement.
{"formula": "Tl4S3", "space_group": "P2_1/c", "property": "band gap", "method": {"name": "HSE06, without phonons or spin–orbit coupling, but for the values that name the coupling", "program": "dft", "known_error": "In our tests on 150 semiconductors to which it gave 1 to 4 eV, HSE06 missed the measured gap by 0.3 eV on average, and was up to about 1 eV too narrow in ionic ones."}, "notes": ["HSE06's band edges were sought on its k-mesh, at points where the ground state's bands lie at or near their edges, and where its own levels pointed to a narrower gap. So a place that symmetry doesn't fix is usually taken from those bands, and is only rough.", "The change that spin–orbit coupling makes to the gap is from HSE06 made self-consistent with it.", "In our tests on 16 gaps under 4 eV, HSE06 with the coupling was 0.2 eV narrower than measured on average, and it can be 1 eV narrower in an ionic crystal.", "Coordinates of k are in the reciprocal axes of the conventional cell."], "values": {"band_gap_eV": 1.36, "gap_type": "indirect, but nearly direct", "valence_top_at": "near k = (0.14, 0, 0.08)", "conduction_bottom_at": "near k = (0.22, 0.02, 0.03)", "least_direct_gap_eV": 1.37, "least_direct_gap_at": "near k = (0.18, 0, 0.03)", "band_gap_with_spin_orbit_eV": 1.28, "least_direct_gap_with_spin_orbit_eV": 1.29}, "structure": {"cell": {"a": 7.712, "b": 12.999, "c": 7.97, "beta": 103.59}, "sites": [["Tl", "4e", 0.0542, -0.001, 0.2842], ["Tl", "4e", 0.16, 0.2309, 0.034], ["Tl", "4e", 0.3783, 0.6854, 0.5893], ["Tl", "4e", 0.3846, 0.5579, 0.2064], ["S", "4e", 0.0559, 0.7502, 0.2674], ["S", "4e", 0.2674, 0.0448, 0.034], ["S", "4e", 0.409, 0.1421, 0.553]], "relaxed_in": "r²SCAN+rVV10", "starting_structure": "a measured one from the Crystallography Open Database"}, "ground_state": {"method": "r²SCAN+rVV10", "program": "dft", "energy_above_hull_meV_per_atom": 0, "band_gap_eV": 1.01, "band_gap_with_spin_orbit_eV": 0.95, "magnetic_order": "none"}, "notes_on_the_results": {"notes": ["At their nearest, the two edges' k-points lie 0.06 Å⁻¹ apart."]}, "run_times": {"this_property": ["HSE06 single point with band energies (28 atoms, 12 k-points, bands at 8 k-points): 49 s on 32 vCPUs (AMD EPYC).", "HSE06 single point with band energies (28 atoms, 6 k-points, bands at 3 k-points): 33 s on 16 vCPUs (AMD EPYC).", "HSE06+SOC single point with band energies (28 atoms, 6 k-points, bands at 3 k-points): 3.0 min on 32 vCPUs (AMD EPYC).", "Together these used 2.2 vCPU-hours."]}}